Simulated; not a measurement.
{"material": "amorphous Ge₅₄Ti₄₆ oxide", "family": "optical oxide films and glasses", "design": {"base": "Ti", "second": "Ge", "second_percent": 54, "third": null, "third_percent": 0, "fourth": null, "fourth_percent": 0}, "nominal_atomic_percent": {"Ge": 18.0, "O": 66.67, "Ti": 15.33}, "method": "One cell of this glass, which learned potentials quenched from the melt and DFT then relaxed. One cell's values scatter about the glass's. Springs kept the hot anions from pairing. So fast a quench leaves more disorder than a real glass has, and the composition may really crystallise or unmix. VASP then calculated the cells in r²SCAN+rVV10 at one k-point, without spin. A cell counts as relaxed if no force is over 0.15 eV/Å. A learned potential proposes how the ions follow a strain or a field, and directions in which it slides are pinned. That can leave one cell's modulus a fifth too high. The moduli are Voigt's averages, an upper bound. Neighbours are counted within 1.32 times the cation's usual distance to its three nearest anions, and their means are over the cations. The mean bond length averages each kind of bond's median. The formation energy is from the elements' crystals and molecules, whose runs had their own cutoff and k-meshes, with no correction. The electrons' responses are plain r²SCAN's. The spectrum is of independent electrons on a finer mesh, with the empty bands raised by HSE06's shift. Tauc's line is fitted where α is 30,000 to 200,000 per cm, and no gap is given where it ends well below the cells' lowest transitions. The index is at 633 nm, from ε∞ in a finite field, with that spectrum's dispersion.", "check_against_measurements": {"summary": "Against measurements on dense films and bulk glasses of oxides and oxynitrides, this method's mean error, and its root-mean-square error in a change, were: density 1% low and 5% (45 cases); Young's modulus 18% low and 21% (29 cases); index 1% high and 3% (34 cases); dielectric constant κ 3% low and 37% (76 cases); Tauc gap 13% low and 23% (31 cases, and 1 with no value). Over amorphous materials of all sorts, they were 1% high and 2% for 50 bond lengths, and 1% high and 13% for 53 coordination numbers. No formation energy or thermal conductivity was compared.", "properties": {"density": {"bar": "met", "least_change_taken_as_resolved": "12%"}, "Young's modulus": {"bar": "missed, with an error in a change of 21% (23% among films), against a bar of 11% and 64% for predicting no change", "least_change_taken_as_resolved": "26%"}, "refractive index": {"bar": "missed, with an error in a change of 4.1% among films, against a bar of 3.5% and 19% for predicting no change", "least_change_taken_as_resolved": "7%"}, "dielectric constant κ": {"bar": "missed, with an error in a change of 37% (45% among films), against a bar of 15% and 90% for predicting no change", "least_change_taken_as_resolved": "57%"}, "Tauc gap": {"bar": "missed, with an error in a change of 23%, against a bar of 9% and 39% for predicting no change", "least_change_taken_as_resolved": "26%"}, "mean bond length": {"bar": "missed, with an error in a change of 2.7% among films, against a bar of 2% and 22% for predicting no change", "least_change_taken_as_resolved": "4%"}, "mean coordination number": {"bar": "missed, with an error in a change of 13% (15% among films), against a bar of 10% and 69% for predicting no change", "least_change_taken_as_resolved": "17%"}}}, "atoms_in_the_cell": {"Ge": 18, "O": 68, "Ti": 16}, "density_g_per_cm3": 3.646, "youngs_modulus_gpa": 63.176, "mean_coordination": 4.529, "mean_bond_length_angstrom": 1.811, "formation_energy_ev_per_atom": -2.434, "static_dielectric_constant": 10.853, "refractive_index": 1.898, "tauc_gap_ev": 4.641, "bulk_modulus_gpa": 50.539, "shear_modulus_gpa": 24.455, "electronic_dielectric_constant": 3.47, "hse06_gap_between_levels_at_gamma_ev": 4.255, "failures": [], "structure_from_the_learned_potential": {"cubic_cell_side_angstrom": 11.336, "positions_angstrom": {"Ge": [[8.447, 9.394, 6.288], [1.223, 8.632, 7.216], [10.095, 4.596, 6.887], [0.197, 1.739, 0.226], [9.889, 5.7, 11.084], [9.662, 7.594, 8.308], [1.979, 1.564, 8.041], [10.829, 10.041, 0.318], [2.395, 10.676, 3.241], [3.754, 0.608, 5.879], [6.78, 4.807, 3.26], [9.489, 2.984, 9.455], [7.11, 3.601, 6.158], [4.332, 5.08, 1.418], [9.562, 6.447, 2.801], [7.205, 7.551, 4.191], [6.903, 7.912, 9.788], [5.856, 1.701, 10.316]], "O": [[3.736, 4.648, 11.194], [7.942, 8.116, 8.418], [5.811, 6.507, 3.758], [7.689, 8.816, 11.06], [0.312, 5.702, 11.176], [10.189, 1.71, 10.426], [0.429, 8.573, 0.323], [4.207, 1.521, 10.941], [8.177, 5.848, 3.85], [0.161, 4.885, 5.9], [5.44, 1.37, 3.032], [0.813, 8.055, 5.643], [3.919, 2.193, 5.167], [4.373, 5.917, 8.532], [6.849, 1.91, 6.467], [3.803, 6.658, 1.849], [6.348, 0.521, 9.165], [6.752, 6.164, 10.037], [2.672, 2.983, 8.774], [9.901, 9.056, 7.252], [4.031, 10.019, 2.879], [9.475, 6.101, 7.452], [5.124, 11.061, 5.336], [1.058, 1.825, 6.56], [9.499, 0.583, 7.772], [10.666, 2.642, 4.481], [8.849, 1.152, 2.991], [10.305, 10.128, 9.985], [2.309, 11.295, 4.961], [3.381, 0.58, 7.559], [6.069, 4.884, 1.651], [7.028, 10.854, 2.339], [9.088, 4.278, 10.575], [1.747, 2.938, 4.011], [9.593, 10.034, 1.578], [10.391, 4.787, 3.091], [1.517, 5.874, 3.697], [9.898, 7.158, 10.052], [7.828, 3.342, 2.674], [7.881, 7.81, 5.758], [7.375, 10.535, 6.98], [9.026, 6.175, 1.165], [10.611, 3.618, 8.258], [2.635, 0.932, 2.538], [10.731, 2.554, 1.582], [10.798, 7.512, 3.293], [3.138, 7.923, 4.11], [2.913, 8.359, 7.548], [6.031, 8.945, 4.123], [3.788, 3.818, 2.516], [8.214, 8.038, 2.795], [8.833, 3.853, 5.922], [0.317, 7.69, 8.474], [7.989, 2.494, 8.82], [6.888, 1.693, 0.428], [0.504, 0.088, 0.708], [5.284, 8.483, 9.458], [1.638, 2.651, 0.008], [2.503, 7.411, 10.177], [8.985, 10.123, 4.744], [11.284, 0.177, 3.83], [5.762, 8.519, 1.567], [6.212, 3.984, 4.693], [0.828, 10.298, 7.415], [1.309, 9.403, 2.92], [5.478, 3.322, 9.696], [6.605, 4.721, 7.388], [0.895, 0.832, 9.173]], "Ti": [[7.056, 1.503, 2.184], [10.861, 11.045, 8.507], [5.571, 10.654, 3.635], [0.774, 1.551, 4.818], [0.727, 7.328, 10.4], [7.368, 9.125, 1.462], [7.582, 0.858, 7.793], [1.249, 7.751, 3.94], [3.214, 3.003, 10.517], [9.689, 2.939, 2.945], [4.521, 7.858, 3.014], [9.717, 10.863, 3.305], [5.848, 4.969, 8.984], [3.804, 7.581, 8.922], [0.611, 4.487, 4.199], [3.582, 2.298, 3.369]]}}, "structure_relaxed_by_dft": {"cubic_cell_side_angstrom": 11.292, "positions_angstrom": {"Ge": [[8.382, 9.354, 6.304], [1.245, 8.611, 7.157], [10.075, 4.548, 6.86], [0.203, 1.705, 0.213], [9.855, 5.66, 11.034], [9.667, 7.57, 8.282], [1.928, 1.557, 8.032], [10.792, 9.97, 0.307], [2.409, 10.654, 3.182], [3.734, 0.627, 5.871], [6.733, 4.796, 3.234], [9.424, 2.938, 9.427], [7.075, 3.58, 6.131], [4.303, 5.104, 1.41], [9.531, 6.438, 2.793], [7.18, 7.508, 4.195], [6.892, 7.899, 9.748], [5.795, 1.692, 10.275]], "O": [[3.698, 4.679, 11.145], [7.932, 8.064, 8.369], [5.773, 6.477, 3.746], [7.698, 8.819, 11.001], [0.331, 5.632, 11.112], [10.088, 1.682, 10.447], [0.45, 8.508, 0.319], [4.144, 1.523, 10.91], [8.142, 5.821, 3.842], [0.2, 4.826, 5.881], [5.425, 1.352, 3.034], [0.784, 7.98, 5.614], [3.922, 2.217, 5.165], [4.381, 5.901, 8.478], [6.776, 1.89, 6.44], [3.75, 6.677, 1.858], [6.271, 0.481, 9.143], [6.735, 6.155, 10.024], [2.63, 2.993, 8.726], [9.873, 9.075, 7.251], [4.054, 9.987, 2.846], [9.494, 6.075, 7.415], [5.093, 11.013, 5.33], [1.035, 1.815, 6.532], [9.424, 0.576, 7.73], [10.613, 2.625, 4.458], [8.804, 1.164, 2.995], [10.256, 10.057, 9.93], [2.309, 11.274, 4.91], [3.349, 0.59, 7.552], [6.048, 4.906, 1.606], [7.044, 10.804, 2.361], [9.018, 4.258, 10.52], [1.734, 2.901, 3.981], [9.544, 9.992, 1.561], [10.372, 4.785, 3.089], [1.566, 5.86, 3.672], [9.881, 7.127, 10.022], [7.785, 3.333, 2.654], [7.867, 7.755, 5.762], [7.276, 10.469, 6.99], [8.998, 6.164, 1.155], [10.569, 3.556, 8.236], [2.655, 0.953, 2.481], [10.741, 2.514, 1.617], [10.784, 7.506, 3.253], [3.148, 7.943, 4.155], [2.938, 8.336, 7.468], [6.016, 8.906, 4.129], [3.803, 3.847, 2.542], [8.212, 8.016, 2.807], [8.804, 3.817, 5.89], [0.346, 7.687, 8.447], [7.909, 2.465, 8.8], [6.846, 1.688, 0.425], [0.525, 0.053, 0.7], [5.277, 8.483, 9.416], [1.622, 2.656, 11.289], [2.538, 7.365, 10.127], [8.876, 10.11, 4.755], [11.199, 0.132, 3.837], [5.775, 8.47, 1.567], [6.165, 3.963, 4.671], [0.85, 10.286, 7.328], [1.326, 9.369, 2.871], [5.407, 3.316, 9.662], [6.617, 4.711, 7.371], [0.82, 0.816, 9.143]], "Ti": [[7.031, 1.507, 2.18], [10.778, 10.949, 8.424], [5.575, 10.621, 3.64], [0.744, 1.517, 4.798], [0.768, 7.264, 10.355], [7.374, 9.091, 1.455], [7.501, 0.841, 7.773], [1.269, 7.724, 3.91], [3.193, 3.03, 10.464], [9.656, 2.938, 2.929], [4.499, 7.856, 3.021], [9.625, 10.805, 3.3], [5.842, 4.96, 8.959], [3.814, 7.564, 8.858], [0.645, 4.472, 4.172], [3.572, 2.311, 3.37]]}}, "run_times": ["melt and quench on the learned potential PET-MAD-S 1.6 (with VASP's single points, to correct its pressure), 6 runs (99 to 102 atoms): 6,798 to 7,654 s each on 4 vCPUs (AMD EPYC).", "r²SCAN+rVV10 relaxation in VASP, 6 runs (99 to 102 atoms): 729 to 2,348 s each on 16 vCPUs (AMD EPYC, Intel Xeon).", "r²SCAN response to a field in VASP, 4 runs (99 to 102 atoms): 1,176 to 3,836 s each on 16 vCPUs (AMD EPYC, Intel Xeon).", "r²SCAN+rVV10 force constants in VASP, 4 runs (99 to 102 atoms): 1,493 to 2,117 s each on 16 vCPUs (AMD EPYC, Intel Xeon).", "r²SCAN+rVV10 elastic constants in VASP, 6 runs (99 to 102 atoms): 2,243 to 5,336 s each on 16 vCPUs (AMD EPYC, Intel Xeon).", "HSE06 levels in VASP, 4 runs (99 to 102 atoms): 237 to 423 s each on 16 vCPUs (AMD EPYC, Intel Xeon).", "r²SCAN optical spectrum in VASP, 4 runs (99 to 102 atoms): 1,015 to 1,785 s each on 16 vCPUs (AMD EPYC).", "r²SCAN response to a field in VASP (again, by damped steps, as the Born charges had missed their sum rule) (102 atoms): 3,013 s on 16 vCPUs (Intel Xeon)."]}